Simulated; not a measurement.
{"film": "CuAl2", "face": "θ-CuAl₂(101)", "precursor": "[Cu(iPr-amd)]2", "co_reactants": ["AlH(CH3)2"], "abbreviations": {"HiPr-amd": "N,N'-diisopropylacetamidine, C8H18N2", "iPr-amd": "N,N'-diisopropylacetamidinate, C8H17N2"}, "about": "A calculated cycle of thermal atomic layer deposition (ALD), in growth on one face of the film itself, so it says nothing of nucleation on another material. Its values are calculated, and use a measurement only where they say so. The precursor and the process may never have been tried, and volatility wasn't calculated. * marks an adsorbed species, (g) a gas and (s) a solid. Formulas show which atoms are joined, and no multiple bonds.", "caveat": "In rev-vdW-DF2's tests of this slab with Cl, CO and an adatom, a finer k-mesh than the energies' moved an energy of adsorption by up to 0.03 eV (2.5%), a wider cell (where the site was the same) by 0.01 eV (1.1%), and more held layers by 0.11 eV (10.4%), where the percentages are of those energies' mean size. By rev-vdW-DF2's static energies this ending would take up more Al even at the film's Al-poor limit, so a lone fragment here binds to a face that would probably be partly covered. The film is taken to be this form of the crystal, though it may grow in another, or be amorphous.", "series": ["Thermal ALD on θ-CuAl₂(101) with AlH(CH3)2, in which the metal's precursor changes", "Thermal ALD on θ-CuAl₂(101) from [Cu(iPr-amd)]2, in which the co-reactant changes", "Thermal ALD from [Cu(iPr-amd)]2 and AlH(CH3)2, in which the film or its face changes"], "conditions": "[Cu(iPr-amd)]2 at 10 Pa for 2 s, then AlH(CH3)2 at 100 Pa for 10 s, each followed by 5 s in vacuum. Single Cu(iPr-amd) units are in equilibrium with larger molecules, which are taken to land as such units with no barrier. Single AlH(CH3)2 units are in equilibrium with larger molecules, which are taken to land as such units with no barrier.", "method": {"slab": "The slab was cut from the crystal at rev-vdW-DF2's lattice (a = 6.044, c = 4.870 Å), and is 6.3 Å thick, with its lowest 42% of atoms held and Al and Cu outermost. In rev-vdW-DF2 its surface energy is 20% above that of the lowest face that was tried, (001), at chemical potentials midway between those of the film's equilibria with its two neighbouring solids.", "dft": "Plane-wave PAW DFT in our DFT code. Each adsorbed fragment and each step was calculated alone on a slab about 11 to 14 Å wide. Learned potentials proposed poses and paths, and rev-vdW-DF2 gave the structures and the adsorbates' harmonic vibrations. r²SCAN+rVV10, optB88-vdW and RPBE are single points on those. optB88-vdW is close kin to rev-vdW-DF2, so their agreement shows little. RPBE has no dispersion, and can leave a molecule unbound on those structures, which acts as a false barrier to its landing, so its kinetics means little for bulky precursors.", "network": "The steps were listed by rule: the loss of each ligand, the scissions of small fragments, chosen transfers of H and of ligands, and the ways to volatile products. A step outside that list may be faster. A metal complex or silane that any of our cycles doses is taken only in the pose in which it lands, even where a step makes it on the face. Some have a form that is lower by 0.2 to about 2 eV, so such a step can be far too slow. A larger ligand breaks down only by the one or two routes that a rough search with the learned potential PET-MAD found easiest, and takes H in one order. That choice matters: for one Ru precursor, adding other cycles' carbon fragments cut the growth 7 to 600 times, and the precursor's own deposition thousands of times. The co-reactant by itself runs on all this cycle's steps, which depend on the precursor's ligands, so its own deposit, and whether growth counts as self-limited, can differ greatly between cycles on one face.", "rates": "Harmonic transition-state theory, on the adsorbates' own modes less a saddle's lowest, with those under 50 cm⁻¹ raised to that, and ideal gases with their full entropy. There's no tunnelling, and equivalent paths count once. Diffusion and a molecule's landing in its adsorbed state are assumed to have no barrier. An atom joins or leaves a solid, with no barrier, as a bare adatom. On a flat face a lone one usually lies well above the solid, so the last ligand may leave more easily at a real step or island. A metal atom can also do so with one of the face's O, as at a kink, and in a further run with one halogen. Either can give etching, which may or may not be real. Where DFT's layers of a compound film's own elements, or of Al or Zn, gather into islands, atoms also pass straight between those and the solids, which can speed etching as well as growth, though a step's values are a lone adatom's. Other atoms first have to leave theirs.", "simulation": "Our own mean-field rate equations, with 15 sites a nm² and nothing fitted to measurements, ran from the clean face for up to 100 cycles. Residues can go on building up for thousands, so even a growth that isn't marked as still changing may later fall, or stop. By-products never return, one with a metal, Si or B but no C or H leaves no faster than its vapour pressure in that functional allows (where it isn't also a reactant, and the calculated solids and 100 Pa of O2 can make it up; RPBE's is often many powers of ten above the others', and can give false etching), and the face keeps its structure. In a cycle, residues stay on top and block the face, and a solid that their chemical potentials favour is only noted. The precursor was also run by itself, on the steps that all its cycles on this face share, and once more with its metal's carbides, nitrides, oxides and phosphides free to grow and one atomic layer of the film within reach. Any carbon of its own can also become graphite, with no barrier, in a third such run, and in no other. In those three its own O, and its N except on a nitride, are crowded as its other fragments are. No other solid has a surface of its own, so the model can miss the growth of an oxide that ends a real window. The cycles ended sooner only where they repeated exactly, or were very slow to integrate. Any others are marked as still changing if their deposit varied by over 5% plus 0.005 atoms a nm² in the last 30, unless they swing. A swing's mean can depend on the time steps. The metal and each calculated compound of the film's two elements can grow, with no barrier to nucleation or to mixing, though a bare metal atom reaches a compound only through its pure solid, and one atomic layer of the earlier film can react in each cycle, or in the whole of a reactant's run by itself. Many windows rest on that depth. Bare foreign adatoms that are under 1e-20 a site name no solid, unless the face also holds islands of them, or bare carbon chains.", "crowding": "A fragment's binding weakens as in DFT's layers of it, or of one with the same two or more atoms other than H, and steeply beyond the densest, which a small cell can make too sharp for a large ligand. Any other, and NH3, is raised by the layer's spreading pressure times its van der Waals footprint, and if it's volatile by at most its binding. Any attraction in DFT's layers is left out, unless single atoms gather into islands. A gas with a calculated vapour pressure counts as volatile above 1e-4 Pa, a sharp switch that can itself start or stop the growth. Only this cycle's own layers lend their curves, so another cycle on this face may crowd the same fragment differently. A molecule that may lie on top of the layer takes almost no room, so one that evaporates slowly can pile up past a layer. A metal complex's saddle is raised as its reactants are, and any other by the mean of its two sides. There are no hydrogen bonds between unlike species, so NH3 and H2O are hindered too much. In 5678 of our rev-vdW-DF2 calculations of a fragment or a saddle in a layer of another, made after this rule was chosen, the mean rise was 0.52 eV, and 0.80 eV by this rule, whose mean error was 0.50 eV (77% of the rises' mean size). 40% of those layers were of O, CO, Cl or F, and 75% on pure metals. A full layer can jam, since a step's products need their whole size in it, which can give a false lack of growth. Growth can be very sensitive to those sizes: making one residue 7% smaller cut one cycle's a hundredfold, and giving fragments that differ only in H their own sizes, in place of one, moved some onsets by over 200 K, in several functionals alike. The model also assumes that H crowds only H, that bare metal atoms crowd only each other, that a co-reactant's own O, N, halogen, Si, B, Al or Zn species crowd only each other (but for O beside a halide or oxide precursor), and that all the rest crowd each other. In DFT's layers those groups do crowd each other. The assumption stands in for a real layer's defects and for reactions on top of it, so the groups' amounts can add up to more than a real face holds. One further run has a single group. Where a layer was calculated in two cells, and its lone fragment binds more strongly in the wider one than in the narrower, that gain is left out, as is any smaller repulsion."}, "checks_against_measurements": ["This model missed our pass mark against published processes (70% of each outcome right, and temperatures within 50 K, better than guessing their median and 75% in order). So did an earlier version, whose cases guided its changes. It ran at its own doses, on flat faces, and is fitted to no case, but wasn't built blind to any. Growth counted, self-limited or not, at any temperature that the paper tried, unless one foreign solid stayed favoured. The figures are rev-vdW-DF2's. Its new cases are too few for a pass. Of 6 processes that grew the metal, it grew it in 3, but all of those are just old cases with one more dose. In 6 that grew an oxide or a nitride, it grew no metal, but nothing else either. For 7 precursors, its temperatures of decomposition were a mean 219 K from the published ones (42% of the absolute temperature; +162 K with its sign), or 120 K (23%; +40 K) if their carbon can become graphite, against 85 K for guessing their median. Many of the published ones are only upper bounds, and one is disputed. On the old cases, which are no test of the changes, it grew the metal in 19 of the 24 that did (RPBE in 4, and rev-vdW-DF2 in 2 if every adsorbate crowds every other), and wrongly in 3 of the 11 that didn't. It was off by 78 K (16%; +58 K) in 18 lowest reported temperatures of growth, against 47 K for guessing, and by 267 K (50%; +255 K) in 8 of decomposition, or 126 K (24%; +37 K) with graphite, against 86 K. Temperatures outside 50 to 650 °C count as those ends, and without graphite 9 of the 15 precursors didn't decompose below 650 °C. Most of the processes that grew the metal burn the ligands of Ru, Rh or Ir, and none confirms the model's growth from a chloride, or of a silicide or an aluminide.", "The model also missed our pass mark on published processes for Co, Cu, Ni, Pt, W and four nitrides, with no silicide or aluminide among them. They were listed beforehand, but the model was then changed after runs on closely related cycles, and a few weren't calculated. In rev-vdW-DF2 it grew the metal in 13 of 15 that did (7 if every adsorbate crowds every other, and 4 in RPBE), though two of those were only a Cu precursor's own decomposition. The count stayed at 13 until more of nitrogen's steps were added, which made it 14, but that came after these results had been seen, so the gain is no test. It grew the metal in just 2 of 12 more that had been set aside as poorer tests. It grew a conducting nitride in 2 of 10 that did, and only from 450 °C. Of 28 that gave an oxide, another nitride or nothing, it wrongly grew the conductor in 11 (4 with that crowding), and nothing in 14. With O₂ or O₃ as the only co-reactant, all 12 processes of Co, Cu, Ni and W really gave oxides, but it gave the metal in 7. It was off by a mean 122 K (23% of the absolute temperature; +89 K with its sign) in 11 lowest reported temperatures of growth, most of all on the nitrides, against 79 K for guessing their median. In 11 temperatures of decomposition, many only bounds and none on Cu or Ni, it was off by 264 K (51%; +264 K), or 135 K (26%; +84 K) with graphite, against 66 K. Those figures count as 650 °C the 2 that didn't grow below that, and the 7 that didn't decompose (1 with graphite).", "Against the tabulated enthalpies of 26 whole reactions of 12 precursors (halides, carbonyls and RuO₄), for each molecule of precursor, the mean absolute error was 1.57 eV (47% of the mean size) in rev-vdW-DF2, 1.59 (47%) in r²SCAN+rVV10, 1.94 (57%) in optB88-vdW and 1.76 (52%) in RPBE. Every one was too far uphill in every method, so the methods' spread doesn't show this error. VASP repeated three of them in all but RPBE, and was a further 0.05 to 0.36 eV uphill (2% to 13% of the error). In rev-vdW-DF2, 93 differences between them of over 0.3 eV (5.1 on average) were 15% off, and 95% had the right sign. So rev-vdW-DF2 missed our pass mark (0.5 eV and 15%). For 3 that burn two precursors' ligands, the mean absolute error was 5.53 eV (8.9% of the mean size) in rev-vdW-DF2, 4.46 (7.1%) in r²SCAN+rVV10, 5.67 (9.1%) in optB88-vdW and 4.88 (7.8%) in RPBE. So rev-vdW-DF2 missed our pass mark (the same).", "Against 15 barriers of small molecules on Ru, Rh, Ir and NiAl, derived from measurements (three are those of functionals that match molecular beams, one of them RPBE), the mean absolute error was 0.41 eV (46% of the mean size) in rev-vdW-DF2, 0.50 (55%) in r²SCAN+rVV10, 0.35 (39%) in optB88-vdW and 0.16 (18%) in RPBE. On average rev-vdW-DF2 put the 7 from the gas 0.56 eV (77%) too low, the 5 splittings on the surface 0.29 eV (31%) too low and the 3 recombinations 0.28 eV (22%) too high. In rev-vdW-DF2, 29 differences between them of over 0.2 eV (0.87 on average) were 58% off, and 86% had the right sign. So rev-vdW-DF2 missed our pass mark (0.2 eV and 25%, with differences under 50% off and 85% right in sign). RPBE met it. Trends between faces are barely tested. No measured case had a halogen, a precursor or a large ligand, or was on Mo or a silicide.", "Against 9 binding energies of H, O and small molecules on Ru, Rh and Ir, derived from measurements, the mean absolute error was 0.33 eV (29% of the mean size) in rev-vdW-DF2, 0.49 (43%) in r²SCAN+rVV10, 0.33 (29%) in optB88-vdW and 0.29 (25%) in RPBE. In rev-vdW-DF2, all of them were too strong. RPBE's error is mostly that of NH₃ and two alkanes, which it binds too weakly or not at all. In rev-vdW-DF2, 7 differences between them of over 0.2 eV (0.61 on average) were 25% off, and 100% had the right sign. So rev-vdW-DF2 missed our pass mark (0.2 eV and 25%, with differences under 50% off and 85% right in sign). Trends between faces are barely tested. No measured case had a halogen, a precursor or a large ligand, or was on Mo or a compound."], "this_network": {"fragments": 88, "steps": {"with a saddle": 126, "with no saddle on their lowest proposed path": 1}, "layers": 15}, "how_steps_are_given": "Each functional's list is the reaction energy and the barrier (electronic, in eV), and log10 of the rate constant per second at 200, 300 and 400 °C. All are for the bare face, and count from reactants that lie apart, so crowding changes them. A rate is the constant times each reactant's coverage, and a landing's is for one site at its dose's pressure. The bonds and the prefactor are rev-vdW-DF2's, and the prefactor goes with the electronic barrier at 300 °C. The lists of fastest steps rank only scissions, chosen transfers and desorption, and not additions or most other reverse steps, which may be faster.", "cycle": {"simulation": "rev-vdW-DF2's at 50 °C", "outcome": "growth, with solid Al4C3 favoured; a dose converts or removes nearly all of the main solid within reach, so the amounts may depend on that assumed depth; the co-reactant by itself, from the clean face, goes on depositing its own metal", "its last cycle's balance for each Cu atom, to two figures, without traces but with side reactions, which an endless supply of gas can make huge": "0.5 [Cu(iPr-amd)]2(g) + 2.8 [AlH(CH3)2]2(g) + 1.7 AlH(CH3)2(g) → 0.73 CuAl2(s) + 0.27 CuAl(s) + 0.48 Al(iPr-amd)(CH3)2(g) + 0.52 AlH2(iPr-amd)(g) + 4.5 Al(CH3)3(g) + 3.1 H2(g)", "route": "One closed route along that cycle's net flows, for one unit of CuAl2. Others run beside it, so its net reaction needn't be the balance.", "net": {"reaction": "1/2 [Cu(iPr-amd)]2(g) + 7/2 [AlH(CH3)2]2(g) → CuAl2(s) + Al(iPr-amd)(CH3)2(g) + 4 Al(CH3)3(g) + 7/2 H2(g)", "electronic energy, and free energy at 200, 300 and 400 °C with each gas at 1 bar, in eV": {"rev-vdW-DF2": [-0.29, -3.58, -4.21, -4.84], "r²SCAN+rVV10": [-0.13, -3.42, -4.05, -4.68], "optB88-vdW": [0.14, -3.15, -3.78, -4.42], "RPBE": [-0.49, -3.78, -4.41, -5.04]}, "agreement": "The functionals agree on the sign at 300 °C, where they differ by up to 0.63 eV, or 15% of its mean size.", "by_other_methods": {"about": "Enthalpy at 298 K, partly from measurement. The gases and the solid's free atoms are in each method, in Gaussians, with rev-vdW-DF2's vibrations. The atoms condense by their elements' measured enthalpies of sublimation (CRC Handbook, 2000), and a compound forms from its elements in rev-vdW-DF2. It has no spin–orbit coupling, whose lowering of a heavy atom would put deposition further downhill. No rate or simulation uses it. Against the tabulated enthalpies of 12 reductions of gaseous halides and oxides by H₂, the mean absolute error was 0.46 eV (20% of the mean size) in ωB97M-V, 0.55 (23%) in ωB97M(2) and 0.35 (15%) in CCSD(T). So ωB97M-V missed our pass mark (0.5 eV and 15%). On the 26 reactions by which the slabs' methods were checked, the mean absolute error was 0.72 eV (21% of the mean size) in ωB97M-V, 0.85 (25%) in ωB97M(2) and 0.32 (9.4%) in CCSD(T). On the 3 that burn ligands, the mean absolute error was 1.68 eV (2.7% of the mean size) in ωB97M-V, 1.68 (2.7%) in ωB97M(2) and 0.32 (2.1%) in CCSD(T) (on the 1 that gave a value). No scored case had Rh or Ir.", "enthalpy_at_25_°C_eV": {"ωB97M-V": -0.37, "ωB97M(2)": 0.05}}}, "doses": [{"dose": "[Cu(iPr-amd)]2", "sum": "2/7 CuAl2(s) + 1/2 [Cu(iPr-amd)]2(g) → 1/7 Cu9Al4(s) + iPr-amd*", "steps": [{"step": "[Cu(iPr-amd)]2(g) → 2 Cu(iPr-amd)*", "times": "1/2", "rev-vdW-DF2": [-4.53, 0.0, 3.6, 3.6, 3.5], "r²SCAN+rVV10": [-5.35, 0.0, 3.6, 3.6, 3.5], "optB88-vdW": [-4.58, 0.0, 3.6, 3.6, 3.5], "RPBE": [-1.78, 0.0, 3.6, 3.6, 3.5]}, {"step": "Cu(iPr-amd)* → Cu* + iPr-amd*", "rev-vdW-DF2": [0.0, 0.48, 7.9, 8.7, 9.3], "r²SCAN+rVV10": [0.11, 0.61, 6.4, 7.5, 8.3], "optB88-vdW": [-0.03, 0.42, 8.5, 9.2, 9.7], "RPBE": [-0.07, 0.43, 8.4, 9.1, 9.7], "bonds_at_the_saddle": "Cu–N 2.70 Å", "log10_prefactor": 12.9}, {"step": "Cu* → Cu(s)", "reaction_energy_eV": {"rev-vdW-DF2": 0.0, "r²SCAN+rVV10": 0.02, "optB88-vdW": -0.02, "RPBE": 0.13}}, {"step": "9/14 CuAl2(s) → 1/14 Cu9Al4(s) + Al*", "times": "4/9", "reaction_energy_eV": {"rev-vdW-DF2": 0.14, "r²SCAN+rVV10": 0.04, "optB88-vdW": 0.16, "RPBE": 0.14}}, {"step": "Cu(s) + Al* → CuAl(s)", "reaction_energy_eV": {"rev-vdW-DF2": -0.46, "r²SCAN+rVV10": -0.43, "optB88-vdW": -0.48, "RPBE": -0.46}}, {"step": "9/5 CuAl(s) → 1/5 Cu9Al4(s) + Al*", "times": "5/9", "reaction_energy_eV": {"rev-vdW-DF2": 0.27, "r²SCAN+rVV10": 0.21, "optB88-vdW": 0.3, "RPBE": 0.26}}]}, {"dose": "AlH(CH3)2", "sum": "1/7 Cu9Al4(s) + 7/2 [AlH(CH3)2]2(g) + iPr-amd* → 9/7 CuAl2(s) + Al(iPr-amd)(CH3)2(g) + 4 Al(CH3)3(g) + 7/2 H2(g)", "steps": [{"step": "[AlH(CH3)2]2(g) → 2 AlH(CH3)2*", "times": "7/2", "rev-vdW-DF2": [-1.19, 0.0, 4.8, 4.4, 2.9], "r²SCAN+rVV10": [-1.57, 0.0, 4.9, 4.8, 4.2], "optB88-vdW": [-1.21, 0.0, 4.8, 4.5, 3.1], "RPBE": [-0.15, 0.0, 3.0, 1.3, -0.3]}, {"step": "AlH(CH3)2* → Al(CH3)2* + H*", "times": "5", "rev-vdW-DF2": [-0.11, 0.13, 12.5, 12.7, 12.9], "r²SCAN+rVV10": [-0.16, 0.11, 12.7, 12.9, 13.0], "optB88-vdW": [-0.08, 0.13, 12.4, 12.7, 12.8], "RPBE": [-0.16, 0.13, 12.5, 12.7, 12.9], "bonds_at_the_saddle": "Al–H 2.77 Å", "log10_prefactor": 13.8}, {"step": "Al(CH3)2* + iPr-amd* → Al(iPr-amd)(CH3)2*", "rev-vdW-DF2": [0.01, 0.2, 7.6, 8.0, 8.3], "r²SCAN+rVV10": [0.08, 0.24, 7.2, 7.6, 7.9], "optB88-vdW": [-0.05, 0.14, 8.2, 8.5, 8.7], "RPBE": [0.27, 0.44, 5.0, 5.8, 6.4], "bonds_at_the_saddle": "Al–N 2.87 Å", "log10_prefactor": 9.7}, {"step": "Al(iPr-amd)(CH3)2* → Al(iPr-amd)(CH3)2(g)", "rev-vdW-DF2": [0.99, 0.99, 10.3, 12.0, 13.1], "r²SCAN+rVV10": [1.15, 1.15, 8.7, 10.6, 12.0], "optB88-vdW": [1.15, 1.15, 8.7, 10.7, 12.0], "RPBE": [-1.0, 0.0, 13.0, 13.1, 13.1], "log10_prefactor": 20.7}, {"step": "AlH(CH3)2* → AlH(CH3)* + CH3*", "times": "2", "rev-vdW-DF2": [-0.05, 0.25, 9.3, 9.8, 10.1], "r²SCAN+rVV10": [-0.07, 0.17, 10.3, 10.6, 10.8], "optB88-vdW": [0.0, 0.3, 8.8, 9.4, 9.8], "RPBE": [-0.04, 0.36, 8.3, 8.9, 9.4], "bonds_at_the_saddle": "Al–C 2.48 Å", "log10_prefactor": 12.0}, {"step": "Al(CH3)2* + CH3* → Al(CH3)3*, with no saddle by assumption", "times": "4", "note": "Many starts of Al(CH3)3* fell apart as they relaxed on the learned potential PET-MAD, so the simulation lets it split and rejoin with no saddle, beside any path that has one. DFT didn't test that.", "reaction_energy_eV": {"rev-vdW-DF2": 0.31, "r²SCAN+rVV10": 0.38, "optB88-vdW": 0.32, "RPBE": 0.43}}, {"step": "Al(CH3)3* → Al(CH3)3(g)", "times": "4", "rev-vdW-DF2": [0.87, 0.87, 8.7, 10.1, 11.1], "r²SCAN+rVV10": [1.08, 1.08, 6.4, 8.3, 9.5], "optB88-vdW": [0.9, 0.9, 8.4, 9.9, 10.9], "RPBE": [0.03, 0.03, 13.0, 13.1, 13.1], "log10_prefactor": 17.8}, {"step": "AlH(CH3)* + H* → AlH2(CH3)*", "times": "2", "rev-vdW-DF2": [0.1, 0.29, 9.6, 10.1, 10.5], "r²SCAN+rVV10": [0.26, 0.38, 8.7, 9.3, 9.8], "optB88-vdW": [0.06, 0.29, 9.6, 10.2, 10.5], "RPBE": [0.14, 0.35, 9.0, 9.6, 10.0], "bonds_at_the_saddle": "Al–H 2.51 Å", "log10_prefactor": 12.7}, {"step": "AlH2(CH3)* → AlH2* + CH3*", "times": "2", "rev-vdW-DF2": [0.26, 0.57, 6.6, 7.6, 8.4], "r²SCAN+rVV10": [0.16, 0.41, 8.3, 9.1, 9.6], "optB88-vdW": [0.27, 0.57, 6.6, 7.6, 8.4], "RPBE": [0.34, 0.73, 4.9, 6.3, 7.2], "bonds_at_the_saddle": "Al–C 2.57 Å", "log10_prefactor": 12.7}, {"step": "AlH2* → AlH* + H*", "times": "2", "rev-vdW-DF2": [-0.13, 0.32, 10.1, 10.7, 11.1], "r²SCAN+rVV10": [-0.33, 0.19, 11.5, 11.8, 12.0], "optB88-vdW": [-0.04, 0.4, 9.3, 10.0, 10.4], "RPBE": [-0.23, 0.25, 10.9, 11.3, 11.6], "bonds_at_the_saddle": "Al–H 2.24 Å", "log10_prefactor": 13.5}, {"step": "AlH* → Al* + H*", "times": "2", "rev-vdW-DF2": [-0.29, 0.28, 10.0, 10.5, 10.8], "r²SCAN+rVV10": [-0.44, 0.32, 9.6, 10.1, 10.5], "optB88-vdW": [-0.25, 0.29, 9.9, 10.4, 10.7], "RPBE": [-0.23, 0.38, 8.9, 9.6, 10.0], "bonds_at_the_saddle": "Al–H 2.01 Å", "log10_prefactor": 12.9}, {"step": "1/14 Cu9Al4(s) + Al* → 9/14 CuAl2(s)", "times": "2", "reaction_energy_eV": {"rev-vdW-DF2": -0.14, "r²SCAN+rVV10": -0.04, "optB88-vdW": -0.16, "RPBE": -0.14}}, {"step": "2 H* → H2*", "times": "7/2", "rev-vdW-DF2": [0.45, 1.13, 1.8, 3.9, 5.4], "r²SCAN+rVV10": [0.78, 1.2, 1.1, 3.3, 4.8], "optB88-vdW": [0.41, 1.2, 1.1, 3.3, 4.9], "RPBE": [0.34, 1.17, 1.5, 3.6, 5.1], "bonds_at_the_saddle": "H–H 1.23 Å", "log10_prefactor": 13.9}, {"step": "H2* → H2(g)", "times": "7/2", "rev-vdW-DF2": [0.04, 0.04, 11.5, 11.4, 11.4], "r²SCAN+rVV10": [0.04, 0.04, 11.6, 11.5, 11.4], "optB88-vdW": [0.06, 0.06, 11.4, 11.3, 11.3], "RPBE": [-0.01, 0.0, 12.1, 11.9, 11.7], "log10_prefactor": 11.8}]}]}, "competing_reactions": {"fastest_steps_of_each_reactant_and_ligand": {"Cu(iPr-amd)*": [{"step": "Cu(iPr-amd)* → Cu* + iPr-amd*", "values": "as above"}, {"step": "Cu(iPr-amd)* → Cu(CH3CH(CH3)NC(CH3)NC(CH3)CH3)* + H*", "rev-vdW-DF2": [0.5, 1.51, 0.2, 2.7, 4.4], "r²SCAN+rVV10": [0.61, 1.49, 0.4, 2.8, 4.5], "optB88-vdW": [0.46, 1.53, 0.0, 2.5, 4.2], "RPBE": [0.53, 1.47, 0.6, 3.0, 4.7], "bonds_at_the_saddle": "C–H 1.96 Å", "log10_prefactor": 15.9}, {"step": "Cu(iPr-amd)* + H* → Cu* + HiPr-amd*", "rev-vdW-DF2": [0.39, 1.39, -0.9, 1.6, 3.4], "r²SCAN+rVV10": [0.53, 1.62, -3.4, -0.4, 1.7], "optB88-vdW": [0.41, 1.45, -1.5, 1.1, 3.0], "RPBE": [-0.12, 1.25, 0.6, 2.9, 4.5], "bonds_at_the_saddle": "Cu–N 2.15 Å, N–H 1.46 Å", "log10_prefactor": 13.9}, {"step": "Cu(iPr-amd)* → Cu(iPr-amd)(g)", "rev-vdW-DF2": [4.47, 4.47, -26.4, -18.3, -12.6], "r²SCAN+rVV10": [5.14, 5.14, -33.5, -24.2, -17.7], "optB88-vdW": [4.53, 4.53, -27.0, -18.8, -13.1], "RPBE": [2.66, 2.66, -7.1, -2.4, 0.9], "log10_prefactor": 21.0}], "AlH(CH3)2*": [{"step": "AlH(CH3)2* → Al(CH3)2* + H*", "values": "as above"}, {"step": "AlH(CH3)2* → AlH(CH3)* + CH3*", "values": "as above"}, {"step": "AlH(CH3)2* → AlH(CH3)2(g)", "rev-vdW-DF2": [1.37, 1.37, 3.1, 5.5, 7.1], "r²SCAN+rVV10": [1.66, 1.66, 0.0, 2.9, 4.9], "optB88-vdW": [1.39, 1.39, 2.9, 5.3, 6.9], "RPBE": [0.76, 0.76, 9.6, 10.8, 11.7], "log10_prefactor": 17.5}], "iPr-amd*": [{"step": "iPr-amd* → CH3CH(CH3)NCCH3* + CH3CH(CH3)N*", "rev-vdW-DF2": [-0.44, 1.16, 0.2, 2.2, 3.6], "r²SCAN+rVV10": [-0.49, 1.37, -2.0, 0.4, 2.1], "optB88-vdW": [-0.53, 1.12, 0.7, 2.6, 4.0], "RPBE": [-0.49, 1.25, -0.8, 1.4, 2.9], "bonds_at_the_saddle": "C–N 1.93 Å", "log10_prefactor": 12.4}, {"step": "iPr-amd* → CH3CH(CH3)NC(CH3)NC(CH3)CH3* + H*", "rev-vdW-DF2": [0.27, 1.4, -0.4, 1.8, 3.5], "r²SCAN+rVV10": [0.09, 1.29, 0.7, 2.8, 4.3], "optB88-vdW": [0.29, 1.43, -0.7, 1.7, 3.3], "RPBE": [0.47, 1.51, -1.6, 0.9, 2.7], "bonds_at_the_saddle": "C–H 2.22 Å", "log10_prefactor": 14.2}, {"step": "iPr-amd* → CH3CH(CH3)NC(CH3)N* + CH3CHCH3*", "rev-vdW-DF2": [-0.43, 1.65, -2.8, 0.2, 2.2], "r²SCAN+rVV10": [-0.65, 1.75, -3.8, -0.7, 1.5], "optB88-vdW": [-0.5, 1.52, -1.4, 1.3, 3.2], "RPBE": [-0.63, 1.5, -1.1, 1.5, 3.4], "bonds_at_the_saddle": "N–C 2.51 Å", "log10_prefactor": 14.7}], "CH3*": [{"step": "CH3* → CH2* + H*", "rev-vdW-DF2": [0.57, 1.35, -0.9, 1.4, 3.0], "r²SCAN+rVV10": [0.5, 1.33, -0.6, 1.6, 3.2], "optB88-vdW": [0.6, 1.42, -1.6, 0.8, 2.5], "RPBE": [0.72, 1.47, -2.1, 0.4, 2.2], "bonds_at_the_saddle": "C–H 1.92 Å", "log10_prefactor": 13.3}, {"step": "CH3* → CH3(g)", "rev-vdW-DF2": [2.19, 2.19, -6.5, -2.7, 0.0], "r²SCAN+rVV10": [2.18, 2.18, -6.4, -2.6, 0.1], "optB88-vdW": [2.18, 2.18, -6.4, -2.6, 0.0], "RPBE": [1.79, 1.79, -2.3, 0.8, 2.9], "log10_prefactor": 16.6}]}, "the_precursor_alone": {"about": "One dose and purge of the precursor on the clean face at 400 °C, in rev-vdW-DF2's simulation.", "gases_given_off_less_taken_up_per_nm2": {"CH3CH(CH3)NC(CH3)NC(CH3)CH3(g)": 20, "[Cu(iPr-amd)]2(g)": -18, "H2(g)": 16, "HiPr-amd(g)": 10, "CH3CH(CH3)NCHCH3(g)": 6.7, "CH3CCH(g)": 4.5, "HCN(g)": 1.3}, "left_on_each_nm2": {"Cu*": 6.5, "N*": 6.1, "CHCC*": 1.6, "C*": 0.95}, "one_of_its_routes": "2/5 CuAl2(s) + [Cu(iPr-amd)]2(g) → 4/5 Cu3Al(s) + HiPr-amd(g) + CH3CH(CH3)NC(CH3)NC(CH3)CH3(g)", "steps": [{"step": "[Cu(iPr-amd)]2(g) → 2 Cu(iPr-amd)*", "values": "as above"}, {"step": "Cu(iPr-amd)* → Cu* + iPr-amd*", "times": "2", "values": "as above"}, {"step": "iPr-amd* → CH3CH(CH3)NC(CH3)NC(CH3)CH3* + H*", "values": "as above"}, {"step": "iPr-amd* + H* → HiPr-amd*", "rev-vdW-DF2": [0.39, 1.16, 0.6, 2.7, 4.2], "r²SCAN+rVV10": [0.42, 1.39, -1.9, 0.7, 2.5], "optB88-vdW": [0.44, 1.18, 0.3, 2.5, 4.0], "RPBE": [-0.06, 0.99, 2.4, 4.2, 5.5], "bonds_at_the_saddle": "N–H 1.42 Å", "log10_prefactor": 12.9}, {"step": "HiPr-amd* → HiPr-amd(g)", "rev-vdW-DF2": [1.44, 1.44, 4.6, 7.0, 8.7], "r²SCAN+rVV10": [1.71, 1.71, 1.6, 4.6, 6.6], "optB88-vdW": [1.53, 1.53, 3.5, 6.2, 8.0], "RPBE": [0.2, 0.2, 13.0, 13.1, 13.1], "log10_prefactor": 19.7}, {"step": "CH3CH(CH3)NC(CH3)NC(CH3)CH3* → CH3CH(CH3)NC(CH3)NC(CH3)CH3(g)", "rev-vdW-DF2": [2.26, 2.26, -3.1, 1.0, 3.8], "r²SCAN+rVV10": [2.57, 2.57, -6.4, -1.7, 1.5], "optB88-vdW": [2.37, 2.37, -4.2, 0.1, 3.0], "RPBE": [0.4, 0.4, 13.0, 13.1, 13.1], "log10_prefactor": 20.9}, {"step": "Cu* → Cu(s)", "times": "2", "values": "as above"}, {"step": "3/5 CuAl2(s) → 1/5 Cu3Al(s) + Al*", "times": "2/3", "reaction_energy_eV": {"rev-vdW-DF2": 0.17, "r²SCAN+rVV10": 0.07, "optB88-vdW": 0.18, "RPBE": 0.17}}, {"step": "3 Cu(s) + Al* → Cu3Al(s)", "times": "2/3", "reaction_energy_eV": {"rev-vdW-DF2": -0.78, "r²SCAN+rVV10": -0.77, "optB88-vdW": -0.75, "RPBE": -0.78}}]}, "by_thermodynamics": {"about": "Each reactant's most favourable overall reaction by itself or with the film, whatever its rate, among the calculated solids and this network's gases, by rev-vdW-DF2's free energy at 300 °C.", "[Cu(iPr-amd)]2": {"reaction": "82/3 CuAl2(s) + [Cu(iPr-amd)]2(g) → 16/3 Al4C3(s) + 88/3 CuAl(s) + 4 AlN(s) + 17 H2(g)", "electronic energy, and free energy at 200, 300 and 400 °C with each gas at 1 bar, in eV": {"rev-vdW-DF2": [-14.04, -25.14, -26.61, -28.1], "r²SCAN+rVV10": [-17.19, -28.29, -29.75, -31.24], "optB88-vdW": [-18.0, -29.1, -30.56, -32.05], "RPBE": [-6.79, -17.88, -19.35, -20.84]}, "agreement": "The functionals agree on the sign at 300 °C, where they differ by up to 11.21 eV, or 42% of its mean size."}, "AlH(CH3)2": {"reaction": "5/3 CuAl2(s) + AlH(CH3)2(g) → 2/3 Al4C3(s) + 5/3 CuAl(s) + 7/2 H2(g)", "electronic energy, and free energy at 200, 300 and 400 °C with each gas at 1 bar, in eV": {"rev-vdW-DF2": [-0.55, -1.9, -2.07, -2.25], "r²SCAN+rVV10": [-0.7, -2.04, -2.22, -2.4], "optB88-vdW": [-0.76, -2.11, -2.28, -2.46], "RPBE": [0.45, -0.9, -1.07, -1.25]}, "agreement": "The functionals agree on the sign at 300 °C, where they differ by up to 1.21 eV, or 63% of its mean size."}}, "decomposition_in_the_gas": {"method": "Single points in Gaussian bases in our DFT code, on PBE0-D3(BJ) structures, for the single steps that a search with the learned potential OrbMol-v2 found likeliest. Saddles have transition-state theory's rates, and bonds that break without one a ceiling, from rejoining at every collision. The rates are for 10 Pa of the vapour in 100 Pa of N2, and are forward ones alone, so less is lost where the products rejoin. Surfaces, chains and routes of several steps aren't counted, and can be far faster. Against 5 measured rates of silanes' and aluminium alkyls' eliminations at high pressure, the rates were off by a mean factor of 18.1 in ωB97M-V, 19.8 in PBE0-D3(BJ) and 86.0 in r²SCAN-D4. As free-energy barriers, in ωB97M-V, 8 differences between them of over 0.2 eV (0.68 on average) were 29% off, and 100% had the right sign. So ωB97M-V missed our pass mark (tenfold, with differences under 50% off and 85% right in sign). No transition metal's rate was checked, nor the slowing at low pressure. These rates aren't in the simulation.", "[Cu(iPr-amd)]2": {"fastest_at_400_°C": "Cu(iPr-amd) → CuH + CH3CH(CH3)NC(CH3)NC(CH3)CH3", "doubts": ["These are the rates of the route through single Cu(iPr-amd) alone, and neither the vapour's rate nor a ceiling on it: at 300 °C it's mostly oligomers, which may decompose far faster by themselves."], "log10 of the calculated channels' forward rate per second at 200, 300 and 400 °C": {"ωB97M-V": [-9.6, -4.2, -0.9], "PBE0-D3(BJ)": [-11.1, -5.0, -1.5], "r²SCAN-D4": [-12.3, -6.6, -3.1], "ωB97M(2)": [-13.4, -6.9, -2.8]}, "notes_on_the_results": {"doubts": ["The splitting of Cu2(iPr-amd)2 isn't counted as decomposition. In ωB97M-V, under 0.1% of the formula units in 10 Pa are single Cu(iPr-amd) at 100 °C, and under 0.1% at 400 °C. The total lacks their reactions with each other, and the oligomers' own channels."]}}, "AlH(CH3)2": {"fastest_at_400_°C": "AlH(CH3)2 → AlH(CH3) + CH3", "log10 of a ceiling on the calculated channels' forward rate per second at 200, 300 and 400 °C": {"ωB97M-V": [-20.9, -14.0, -9.5], "PBE0-D3(BJ)": [-19.9, -12.5, -7.8], "r²SCAN-D4": [-18.8, -11.5, -6.9], "ωB97M(2)": [-21.1, -13.9, -9.3], "CCSD(T)": [-20.2, -13.2, -8.7]}, "notes_on_the_results": {"doubts": ["The splitting of Al2H2(CH3)4 or Al3H3(CH3)6 isn't counted as decomposition. In ωB97M-V, under 0.1% of the formula units in 10 Pa are single AlH(CH3)2 at 100 °C, and 99.9% at 400 °C. The total lacks their reactions with each other, and the oligomers' own channels."]}}}}, "simulated_growth": {"about": "Simulated every 25 °C. Growth is the metal's atoms a nm² in the last cycle, and counts from 0.15. It's unlimited, as in chemical vapour deposition, if it's over 30 or if a dose of the precursor by itself still deposits over a quarter as much after 200 to 1,900 s of it, on the shared steps, which lack any traps or routes that this cycle's add. That deposit may then still be changing, by tenfold or more. What one reactant deposits otherwise is named at about that share, and etching is a net loss of the metal. Such rates assume an endless supply of gas. Self-limited growth needn't be saturated, since the cycle may clear the residues that stop a reactant by itself. A window is where growth is self-limited, the metal's share of the deposit is within 9 at.% of the film's, the precursor doesn't go on depositing with its residues, and no foreign solid is named. One is named only if it's favoured at the end of every dose (in unlimited growth, of the precursor's), among the elements and the incomplete set of compounds, nearly all binary, that were calculated. The face also has to hold over one atom a nm² of each of its foreign elements, even if only in whole ligands, so a solid may be favoured within a window too. Of several, the one that gains most for each of its atoms is named, though another may be more stable. All four functionals put every checked deposition from a halide, a carbonyl or RuO4 too far uphill, by about half of its enthalpy's mean size, so a lack of growth, or etching, may be false even where they agree.", "doubt": "Any metal from the precursor by itself grows at this compound face's rates, though it would soon cover the face, so such growth may be false. As the precursor lands, a ligand already lets go of much of its hold on the metal, so its binding includes that, and its first barriers aren't those of the whole molecule. Whether a search finds such a form is partly chance, and can make similar precursors' binding differ by over 2 eV. The precursor's carbon has no sink in the model's main runs, so any that stays shuts the face, and limits the growth by assumption. A lack of deposition by the precursor alone, or a window's upper end, is therefore no sign that it's stable. In the other limit, if its carbon can also become graphite with no barrier, which may be too easy, the precursor alone first goes on depositing at 400 °C in rev-vdW-DF2. Only bare C atoms and chains become graphite, so any other fragments can jam the face, and delay that by over 100 K. In rev-vdW-DF2 at 50 to 400 °C a dose converts or removes nearly all of the main solid in the one layer within reach, so with a deeper reach it might go on. Near or below the simulated amounts of Cu*, iPr-amd*, C* and N*, DFT's layers rebuild the face or react, so their saturation is unsure, and a real face may go on reacting.", "rev-vdW-DF2": {"outcomes": {"50 °C": "growth, with solid Al4C3 favoured; a dose converts or removes nearly all of the main solid within reach, so the amounts may depend on that assumed depth; the co-reactant by itself, from the clean face, goes on depositing its own metal", "75 °C": "the cycles deposit an excess of the co-reactant's metal, off the film's composition, with solid Al4C3 favoured; a dose converts or removes nearly all of the main solid within reach, so the amounts may depend on that assumed depth; the co-reactant by itself, from the clean face, goes on depositing its own metal", "100 to 175 °C": "the cycles deposit an excess of the co-reactant's metal, off the film's composition, with solid AlN favoured; a dose converts or removes nearly all of the main solid within reach, so the amounts may depend on that assumed depth; the co-reactant by itself, from the clean face, goes on depositing its own metal", "200 to 250 °C": "the cycles deposit an excess of the co-reactant's metal, off the film's composition; a dose converts or removes nearly all of the main solid within reach, so the amounts may depend on that assumed depth; the co-reactant by itself, from the clean face, goes on depositing its own metal", "275 to 375 °C": "the cycles deposit an excess of the co-reactant's metal, off the film's composition, with solid Al4C3 favoured; a dose converts or removes nearly all of the main solid within reach, so the amounts may depend on that assumed depth; the co-reactant by itself, from the clean face, goes on depositing its own metal", "400 to 425 °C": "unlimited growth, off the film's composition, with solid C favoured; a dose converts or removes nearly all of the main solid within reach, so the amounts may depend on that assumed depth; the co-reactant by itself, from the clean face, goes on depositing its own metal", "450 to 650 °C": "unlimited growth, off the film's composition, with solid C favoured; the co-reactant by itself, from the clean face, goes on depositing its own metal"}, "°C": [100, 150, 200, 250, 300, 350, 400], "Cu in a cycle": [8.1, 7.8, 20, 21, 21, 21, 21], "Al in a cycle": [400, 6600, 63000, 380000, 1500000, 3500000, 3900000], "Cu from the precursor alone, with no sink for its carbon": [0.013, 0.0077, 0.006, 0.03, 0.029, 0.73, 6.1], "Cu from the precursor alone, if its residues can form solids, and its carbon graphite, with no barrier": [0.013, 0.0077, 0.0075, 0.043, 0.029, 0.0089, 0.15], "atoms from AlH(CH3)2 alone, in one dose after a long exposure of the clean face": [400, 6600, 63000, 380000, 1500000, 3500000, 3900000], "C left in broken ligands by its first dose": [0.39, 4.0, 13, 12, 5.1, 4.9, 5.9]}, "r²SCAN+rVV10": {"outcomes": {"50 °C": "the cycles deposit an excess of the co-reactant's metal, off the film's composition; a dose converts or removes nearly all of the main solid within reach, so the amounts may depend on that assumed depth; the co-reactant by itself, from the clean face, goes on depositing its own metal", "75 °C": "the cycles deposit an excess of the co-reactant's metal, off the film's composition, with solid Al4C3 favoured; a dose converts or removes nearly all of the main solid within reach, so the amounts may depend on that assumed depth; the co-reactant by itself, from the clean face, goes on depositing its own metal", "100 to 175 °C": "the cycles deposit an excess of the co-reactant's metal, off the film's composition, with solid AlN favoured; a dose converts or removes nearly all of the main solid within reach, so the amounts may depend on that assumed depth; the co-reactant by itself, from the clean face, goes on depositing its own metal", "200 °C": "unlimited growth, off the film's composition, with solid AlN favoured; a dose converts or removes nearly all of the main solid within reach, so the amounts may depend on that assumed depth; the co-reactant by itself, from the clean face, goes on depositing its own metal", "225 to 400 °C": "unlimited growth, off the film's composition, with solid C favoured; a dose converts or removes nearly all of the main solid within reach, so the amounts may depend on that assumed depth; the co-reactant by itself, from the clean face, goes on depositing its own metal", "425 to 500 °C": "unlimited growth, off the film's composition; a dose converts or removes nearly all of the main solid within reach, so the amounts may depend on that assumed depth; the co-reactant by itself, from the clean face, goes on depositing its own metal", "525 to 600 °C": "unlimited growth, off the film's composition; the co-reactant by itself, from the clean face, goes on depositing its own metal", "625 to 650 °C": "unlimited growth, off the film's composition, with solid C favoured; the co-reactant by itself, from the clean face, goes on depositing its own metal"}, "°C": [100, 150, 200, 250, 300, 350, 400], "Cu in a cycle": [9.6, 10, 44, 180, 2600, 13000, 15000], "Al in a cycle": [2500, 26000, 130000, 450000, 1100000, 2200000, 3400000], "Cu from the precursor alone, with no sink for its carbon": [0.015, 0.024, 0.059, 0, 0.0075, 37, 250], "Cu from the precursor alone, if its residues can form solids, and its carbon graphite, with no barrier": [0.015, 0.024, 0.059, 0, 0.97, 0.19, 2.5], "atoms from AlH(CH3)2 alone, in one dose after a long exposure of the clean face": [2500, 26000, 140000, 450000, 1100000, 2200000, 3300000], "still_changing_in_the_last_cycle": "100 to 125 °C", "C left in broken ligands by its first dose": [0, 6.9, 14, 9.1, 5.1, 4.4, 0.82]}, "optB88-vdW": {"outcomes": {"50 to 75 °C": "self-limited growth, off the film's composition; a dose converts or removes nearly all of the main solid within reach, so the amounts may depend on that assumed depth", "100 °C": "growth, with solid AlN favoured; a dose converts or removes nearly all of the main solid within reach, so the amounts may depend on that assumed depth; the co-reactant by itself, from the clean face, goes on depositing its own metal", "125 °C": "the cycles deposit an excess of the co-reactant's metal, off the film's composition, with solid AlN favoured; a dose converts or removes nearly all of the main solid within reach, so the amounts may depend on that assumed depth; the co-reactant by itself, from the clean face, goes on depositing its own metal", "150 °C": "the cycles deposit an excess of the co-reactant's metal, off the film's composition, with solid AlN favoured; the co-reactant by itself, from the clean face, goes on depositing its own metal", "175 to 200 °C": "the cycles deposit an excess of the co-reactant's metal, off the film's composition, with solid AlN favoured; a dose converts or removes nearly all of the main solid within reach, so the amounts may depend on that assumed depth; the co-reactant by itself, from the clean face, goes on depositing its own metal", "225 to 400 °C": "the cycles deposit an excess of the co-reactant's metal, off the film's composition, with solid Al4C3 favoured; a dose converts or removes nearly all of the main solid within reach, so the amounts may depend on that assumed depth; the co-reactant by itself, from the clean face, goes on depositing its own metal", "425 to 450 °C": "unlimited growth, off the film's composition, with solid C favoured; a dose converts or removes nearly all of the main solid within reach, so the amounts may depend on that assumed depth; the co-reactant by itself, from the clean face, goes on depositing its own metal", "475 to 650 °C": "unlimited growth, off the film's composition, with solid C favoured; the co-reactant by itself, from the clean face, goes on depositing its own metal"}, "°C": [100, 150, 200, 250, 300, 350, 400], "Cu in a cycle": [12, 4.7, 14, 20, 22, 21, 20], "Al in a cycle": [31, 420, 5200, 43000, 260000, 900000, 1800000], "Cu from the precursor alone, with no sink for its carbon": [0.0083, 0, 0.023, 0.02, 0.03, 0.23, 1.9], "Cu from the precursor alone, if its residues can form solids, and its carbon graphite, with no barrier": [0.0083, 0, 0.024, 0.021, 0.027, 0, 0.022], "atoms from AlH(CH3)2 alone, in one dose after a long exposure of the clean face": [19, 420, 5200, 43000, 260000, 900000, 1800000], "C left in broken ligands by its first dose": [0.2, 7.2, 7.8, 3.7, 0.48, 0.92, 1.2]}, "RPBE": {"outcomes": {"50 °C": "self-limited growth, off the film's composition, with solid AlN favoured; a dose converts or removes nearly all of the main solid within reach, so the amounts may depend on that assumed depth", "75 °C": "self-limited growth, off the film's composition; a dose converts or removes nearly all of the main solid within reach, so the amounts may depend on that assumed depth", "100 °C": "growth, off the film's composition, with solid Al4C3 favoured; the co-reactant by itself, from the clean face, goes on depositing its own metal", "125 °C": "growth, off the film's composition, with solid AlN favoured; the co-reactant by itself, from the clean face, goes on depositing its own metal", "150 to 250 °C": "the cycles deposit an excess of the co-reactant's metal, off the film's composition, with solid AlN favoured; the co-reactant by itself, from the clean face, goes on depositing its own metal", "275 °C": "the cycles deposit an excess of the co-reactant's metal, off the film's composition, with solid AlN favoured; a dose converts or removes nearly all of the main solid within reach, so the amounts may depend on that assumed depth; the co-reactant by itself, from the clean face, goes on depositing its own metal", "300 to 375 °C": "the cycles deposit an excess of the co-reactant's metal, off the film's composition, with solid Al4C3 favoured; a dose converts or removes nearly all of the main solid within reach, so the amounts may depend on that assumed depth; the co-reactant by itself, from the clean face, goes on depositing its own metal", "400 to 475 °C": "the cycles deposit an excess of the co-reactant's metal, off the film's composition, with solid C favoured; a dose converts or removes nearly all of the main solid within reach, so the amounts may depend on that assumed depth; the co-reactant by itself, from the clean face, goes on depositing its own metal", "500 to 550 °C": "unlimited growth, off the film's composition, with solid AlN favoured; a dose converts or removes nearly all of the main solid within reach, so the amounts may depend on that assumed depth; the co-reactant by itself, from the clean face, goes on depositing its own metal", "575 to 650 °C": "unlimited growth, off the film's composition, with solid AlN favoured; the co-reactant by itself, from the clean face, goes on depositing its own metal"}, "°C": [100, 150, 200, 250, 300, 350, 400], "Cu in a cycle": [3.9, 2.5, 2.0, 3.0, 10, 12, 15], "Al in a cycle": [4.2, 45, 490, 2600, 4500, 6000, 7700], "Cu from the precursor alone, with no sink for its carbon": [0, 0.016, 0.024, 0.17, 0.029, 0.038, 0.12], "Cu from the precursor alone, if its residues can form solids, and its carbon graphite, with no barrier": [0, 0.016, 0.024, 0.17, 0.027, 0.029, 0.026], "atoms from AlH(CH3)2 alone, in one dose after a long exposure of the clean face": [2.2, 46, 490, 2600, 4500, 6000, 7700], "C left in broken ligands by its first dose": [0.032, 0.87, 5.2, 13, 8.6, 3.0, 0.096]}, "rev-vdW-DF2, if every adsorbate crowds every other": {"50 °C": "growth, off the film's composition; a dose converts or removes nearly all of the main solid within reach, so the amounts may depend on that assumed depth; the co-reactant by itself, from the clean face, goes on depositing its own metal", "75 °C": "growth, off the film's composition; the co-reactant by itself, from the clean face, goes on depositing its own metal", "100 °C": "the cycles deposit an excess of the co-reactant's metal, off the film's composition; the co-reactant by itself, from the clean face, goes on depositing its own metal", "125 to 150 °C": "the cycles deposit an excess of the co-reactant's metal, off the film's composition, with solid Al4C3 favoured; the co-reactant by itself, from the clean face, goes on depositing its own metal", "175 to 200 °C": "the cycles deposit an excess of the co-reactant's metal, off the film's composition; the co-reactant by itself, from the clean face, goes on depositing its own metal", "225 to 325 °C": "the cycles deposit an excess of the co-reactant's metal, off the film's composition, with solid Al4C3 favoured; the co-reactant by itself, from the clean face, goes on depositing its own metal", "350 to 400 °C": "the cycles deposit an excess of the co-reactant's metal, off the film's composition, with solid Al4C3 favoured; a dose converts or removes nearly all of the main solid within reach, so the amounts may depend on that assumed depth; the co-reactant by itself, from the clean face, goes on depositing its own metal", "425 °C": "unlimited growth, off the film's composition, with solid AlN favoured; a dose converts or removes nearly all of the main solid within reach, so the amounts may depend on that assumed depth; the co-reactant by itself, from the clean face, goes on depositing its own metal", "450 to 500 °C": "unlimited growth, off the film's composition, with solid C favoured; a dose converts or removes nearly all of the main solid within reach, so the amounts may depend on that assumed depth; the co-reactant by itself, from the clean face, goes on depositing its own metal", "525 to 550 °C": "unlimited growth, off the film's composition, with solid AlN favoured; a dose converts or removes nearly all of the main solid within reach, so the amounts may depend on that assumed depth; the co-reactant by itself, from the clean face, goes on depositing its own metal", "575 to 600 °C": "unlimited growth, off the film's composition, with solid AlN favoured; the co-reactant by itself, from the clean face, goes on depositing its own metal", "625 to 650 °C": "unlimited growth, off the film's composition; the co-reactant by itself, from the clean face, goes on depositing its own metal"}}, "one_simulated_cycle": {"about": "Cycle 100 of rev-vdW-DF2's simulation at 50 °C, on each nm². Only the largest amounts are given.", "doses": [{"dose": "[Cu(iPr-amd)]2", "gases_given_off_less_taken_up": {"[Cu(iPr-amd)]2(g)": -8.3, "AlH2(iPr-amd)(g)": 8.2, "Al(iPr-amd)(CH3)2(g)": 4.6}, "left_after_its_purge": {"Al(iPr-amd)*": 1.9, "iPr-amd*": 1.8, "Cu*": 0.98, "Al*": 0.28, "Cu(iPr-amd)*": 0.11, "CH3CH(CH3)N*": 0.051}, "change_in_solids": {"CuAl2(s)": -4.0, "CuAl(s)": 2.4, "Cu9Al4(s)": 1.9}}, {"dose": "AlH(CH3)2", "gases_given_off_less_taken_up": {"Al(CH3)3(g)": 75, "H2(g)": 51, "[AlH(CH3)2]2(g)": -46, "AlH(CH3)2(g)": -28, "Al(iPr-amd)(CH3)2(g)": 3.3, "AlH2(iPr-amd)(g)": 0.4, "AlH2(CH3)(g)": 0.29}, "left_after_its_purge": {"Al*": 9.8, "AlH2(CH3)*": 5.2, "H*": 4.5, "CH3*": 2.2, "AlH(CH3)*": 1.5, "Al(CH3)*": 0.46}, "change_in_solids": {"CuAl2(s)": 16, "CuAl(s)": 2.0, "Cu9Al4(s)": -1.9, "Cu2Al3(s)": 0.054}}]}, "simulated_window_up_to_400_°C": {"rev-vdW-DF2": "none", "r²SCAN+rVV10": "none", "optB88-vdW": "none", "RPBE": "none", "agreement": "No functional has one.", "rev-vdW-DF2, if every adsorbate crowds every other": "none", "self-limited growth, without the window's other conditions": {"rev-vdW-DF2": "none", "r²SCAN+rVV10": "none", "optB88-vdW": "50 to 75 °C", "RPBE": "50 to 75 °C"}}}